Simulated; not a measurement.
{"formula": "Fr2NaGdCl6", "space_group": "Fm-3m", "property": "refractive index and optical absorption", "method": {"name": "r²SCAN+rVV10 by independent particles, moved to HSE06's gap, without excitons, local fields, phonons or spin–orbit coupling", "program": "dft", "known_error": "We have no test on magnets, and in our tests on 54 other crystals with direct gaps over 1.2 eV, it missed the refractive index measured below the gap by 3% on average."}, "notes": ["In a magnet one shift for all transitions is crude, and those within an ion's own shell, which colour many such crystals, are missing. r²SCAN+rVV10 misplaces the f levels of Gd, so the transitions from or to them are unreliable.", "Spin–orbit coupling, which is left out, narrows the band gap by an estimated 0.17 eV, and may move the onsets by as much.", "The onsets rest on HSE06's gap, which is too narrow in such halides, and leave out excitons, which lower a real edge and so take back part of that error. In our tests on five, that gap lay from 1.5 eV under the measured edge of absorption to 0.3 above it.", "The remaining notes are on the crystal's structure and ground state.", "Nearly all the compounds of Fr from which the hull is built are copies of like elements' compounds, so a missing competing phase is likelier than usual.", "The gap of a halide in r²SCAN+rVV10 is typically 25 to 35% too narrow, by our tests.", "With spin–orbit coupling a gap in r²SCAN+rVV10 is usually too narrow, so it needn't be nearer the real one than the gap without.", "r²SCAN+rVV10 can choose the wrong magnetic order, or give one to a crystal that really has none."], "caution": "The crystal's structure or ground state is in some doubt; see the notes after the results.", "values": {"refractive_index_at_long_wavelengths": 1.66, "electronic_permittivity": 2.76, "refractive_index_at_589_nm": 1.68, "abbe_number": 56, "onset_of_direct_absorption_at_1_per_μm_eV": 6.4, "onset_above_band_gap_eV": 0.07, "onset_of_direct_absorption_at_10_per_μm_eV": 7.52, "direct_absorption_at_589_nm_per_μm": 0, "efficiency_of_an_ideal_solar_cell_0.5_μm_thick_by_direct_absorption_percent": 0.0}, "structure": {"cell": {"a": 10.749}, "sites": [["Fr", "8c", 0.25, 0.25, 0.25], ["Na", "4a", 0, 0, 0], ["Gd", "4b", 0.5, 0.5, 0.5], ["Cl", "24e", 0.2532, 0, 0]], "relaxed_in": "r²SCAN+rVV10", "starting_structure": "a guess, made by putting other elements into another crystal's structure, with its cell estimated from like compounds, by learned potentials and a fit to DFT's volumes"}, "ground_state": {"method": "r²SCAN+rVV10", "program": "dft", "energy_above_hull_meV_per_atom": 0, "magnetic_order": "ferromagnetic", "kind_of_order_is_decided_in_this_method": false}, "notes_on_the_results": {"notes": ["Every transition is moved up by 1.91 eV, which makes the least direct gap 6.33 eV, as in HSE06. That is also its band gap.", "The transition across r²SCAN+rVV10's least direct gap, at Γ, is forbidden or nearly so: its Kane energy 2|p|²/m is under 0.01 eV. The first transition at that point whose mean Kane energy is 1 eV or more lies 1.05 eV higher.", "Up to 13 eV, the mean ε₂, smoothed by 0.1 eV, has peaks of 0.34 at 6.6 eV, 2.6 at 8.7 eV and 4.1 at 10.4 eV.", "The remaining notes are on the crystal's structure and ground state.", "The magnetic order is undecided, since the lowest states are too close to rank with confidence. The spins lie 7.6 Å or more apart and hardly couple, so they would be paramagnetic at all but the lowest temperatures."]}, "run_times": {"this_property": ["HSE06 single point with band energies (10 atoms, 16 k-points, bands at 2 k-points, spin-polarised): 14 s on 16 vCPUs (AMD EPYC).", "r²SCAN+rVV10 single point with independent-particle optics, 2 runs (10 atoms, 128 k-points, spin-polarised): 49 s (1 k-point for the optics, 39 empty bands) and 7.8 min (67 empty bands, k·p interpolation between the k-points) on 4 vCPUs.", "Together these used 38 vCPU-minutes."]}}